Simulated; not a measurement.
{"formula": "Fe2PdPt4Cu", "space_group": "P4mm", "property": "magnetic ground state among collinear orders", "method": {"name": "r²SCAN", "program": "dft", "known_error": "On metals of V to Ni other than oxides and halides in our tests, it told rightly whether a magnet has a net moment or is an antiferromagnet in 82 of 96, made strong magnets' net moments 14% too large on average, and gave moments to 13 of 22 that have no magnetic order. Its competing phases and elements may have used any of our builds. Put on one zero, their energies agreed within 0.13 meV per atom in nine of ten, but about one magnetic run in fifty ended in another state."}, "notes": ["The moments are spins alone, and a site's is that within a sphere whose radius is about 0.4 of its atom's shortest bond.", "A label such as Fe1 counts that element's sites, in the structure's order.", "The values with spin–orbit coupling rest on a further run, with no atom moved and the spins started along c. All the others leave it out.", "Moments that are too large can reverse the polarisation's sign, as they do in iron.", "r²SCAN puts the magnetic metals Cr, Fe and Co too low in energy beside many of their compounds, so one that has been made can seem unstable, most of all where that element is among its competing phases.", "In our tests r²SCAN made most magnetic metals' net moments too large, a few by over half. A weak moment can be several times too large, and even a large one may not be real."], "caution": "Some of these results are doubtful; see the notes after them.", "values": {"magnetic_order": "ferromagnetic", "kind_of_order_is_decided_in_this_method": false, "net_moment_μB_per_formula_unit": 7.72, "magnetisation_T": 0.8, "site_moments_μB": {"Fe1": 3.32, "Fe2": 3.32, "Pd": 0.15, "Pt1": 0.41, "Pt2": 0.36, "Pt3": 0.09, "Pt4": 0.29, "Cu": 0.03}, "spin_polarisation_at_fermi_level_percent": -38, "with_spin_orbit": {"sizes_of_spin_moments_μB": {"Fe": 3.3, "Pd": 0.14, "Pt": {"from": 0.1, "to": 0.41}}, "net_spin_moment_μB_per_formula_unit": 7.69}, "without_it_on_the_same_k_points": {"sizes_of_spin_moments_μB": {"Fe": 3.31, "Pd": 0.17, "Pt": {"from": 0.13, "to": 0.42}}, "net_spin_moment_μB_per_formula_unit": 7.81}, "list_of_orders": [{"order": "parallel spins", "energy_meV_per_magnetic_atom": 0}, {"order": "spins opposed in none of the Fe1–Fe1 pairs at 2.74 Å, none of the Fe2–Fe2 pairs at 2.74 Å, none of the Fe1–Fe2 pairs at 3.73 Å and all at 11.30 Å", "energy_meV_per_magnetic_atom": 3.9}, {"order": "spins opposed in none of the Fe1–Fe1 pairs at 2.74 Å, none of the Fe2–Fe2 pairs at 2.74 Å, all of the Fe1–Fe2 pairs at 3.73 Å and all at 11.30 Å", "energy_meV_per_magnetic_atom": 4.7}, {"order": "spins opposed in all of the Fe1–Fe1 pairs at 2.74 Å, none of the Fe2–Fe2 pairs at 2.74 Å, half of the Fe1–Fe2 pairs at 3.73 Å and half at 11.30 Å", "energy_meV_per_magnetic_atom": 69}]}, "structure": {"cell": {"a": 2.742, "c": 15.006}, "sites": [["Fe", "1a", 0, 0, 0], ["Fe", "1a", 0, 0, 0.2481], ["Pd", "1a", 0, 0, 0.5049], ["Pt", "1b", 0.5, 0.5, 0.124], ["Pt", "1b", 0.5, 0.5, 0.3676], ["Pt", "1b", 0.5, 0.5, 0.6396], ["Pt", "1b", 0.5, 0.5, 0.8798], ["Cu", "1a", 0, 0, 0.7576]], "relaxed_in": "r²SCAN", "starting_structure": "a calculated one, made by putting other elements into a structure from the Materials Project or the Crystallography Open Database and relaxing it with the learned potential PET-OMat"}, "ground_state": {"method": "r²SCAN", "program": "dft", "energy_above_hull_meV_per_atom": 49}, "notes_on_the_results": {"notes": ["By their coarse meshes of k-points, the list's energies can be several meV off.", "The polarisation is averaged over about 0.1 eV, and is negative since it favours the minority spin.", "The magnetic order is undecided, since the lowest states are too close to rank with confidence. One of them has opposed spins and no net moment, and the values are for another.", "This is the lowest state found from 17 collinear starts. The list's distances and energies, per Fe, are from rougher runs with fewer k-points, on the structure relaxed from parallel spins. With the full k-points, and relaxed only where that promised a gain, the best other state lies 0.4 meV per Fe higher. The list leaves out further states, from +7.5 up."]}}